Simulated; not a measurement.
{"formula": "AgHf4S8", "space_group": "R-3m", "property": "plasma frequency and Fermi velocity", "method": {"name": "r²SCAN", "program": "The DFT code and BoltzTraP2 26.3.1", "known_error": "In our tests on 28 metals, its plasma frequencies missed the measured ones by 13% in the median and were mostly too high, most of all in the magnets Fe and FeSn, at 1.7 and 2.6 times the measured."}, "notes": ["BoltzTraP2 interpolated the bands from 231 irreducible k-points. The sums over the Fermi surface are at 300 K, without spin–orbit coupling. The plasma frequency is Drude's, unscreened. All electrons are taken to have one mean free path λ, which isn't calculated. Correlations that make electrons heavier are left out."], "structure": {"cell": {"a": 7.255, "c": 19.617}, "sites": [["Ag", "3a", 0, 0, 0], ["Hf", "3b", 0, 0, 0.5], ["Hf", "9d", 0.5, 0, 0.5], ["S", "6c", 0, 0, 0.2406], ["S", "18h", 0.1661, 0.8339, 0.5749]], "relaxed_in": "r²SCAN", "starting_structure": "a calculated one from the Alexandria database"}, "values": {"plasma_frequency_eV": 2.24, "rms_fermi_velocity_1e5_m_per_s": 3.45, "resistivity_times_mean_free_path_1e-16_ohm_m2": 35.1, "lowest_plasma_frequency_eV": 0.77, "highest_plasma_frequency_eV": 2.69, "resistivity_times_mean_free_path_along_best_axis_1e-16_ohm_m2": 24.6, "resistivity_times_mean_free_path_along_worst_axis_1e-16_ohm_m2": 254}, "ground_state": {"method": "r²SCAN", "program": "dft", "energy_above_hull_meV_per_atom": 74, "magnetic_order": "none"}, "notes_on_the_results": {"notes": ["The plasma frequency is 2.69 eV in the ab plane and 0.77 along c, with a root mean square of 2.24. On their own k-mesh, these sums have 0.37 states per eV and atom at the Fermi level.", "The resistivity times λ is 24.6 × 10⁻¹⁶ Ω m² in the ab plane and 254 along c, with a harmonic mean of 35.1.", "The remaining notes are on the crystal's structure and ground state.", "The ground state's Fermi level lies about 0.4 eV above a gap of about 1.2 eV, with 1 electron between them for every 13 atoms."]}, "run_times": {"this_property": ["r²SCAN single point with band energies, 5 runs (13 atoms, 196 k-points): from 14 s (bands at 40 k-points) to 68 s (bands at 320 k-points) on 16 vCPUs (Intel Xeon), summing to 2.8 min.", "BoltzTraP2, band interpolation and Boltzmann transport, 3 runs (13 atoms, 3 bands): from 2 s (40 irreducible k-points) to 2 s (231 irreducible k-points) on 4 vCPUs (AMD EPYC), summing to 6 s.", "Together these used 46 vCPU-minutes."]}}